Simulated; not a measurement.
{"formula": "LaVO3", "space_group": "P2_1/c", "property": "a calculation that gave no result", "of": {"calculation": "a search for hops corrected in HSE06", "settings": {"ion": "La", "by": "vacancy", "directions": 1}}, "method": {"name": "a search for hops corrected in HSE06, for the crystal as relaxed in r²SCAN+U (U = 1 eV on V)", "program": "dft"}, "notes": ["The remaining notes are on the crystal's structure and ground state.", "In our tests on oxides, the gap in r²SCAN with a U missed measured ones by 0.5 eV on average, and was about as often too wide as too narrow.", "r²SCAN+U can choose the wrong magnetic order, or give one to a crystal that really has none.", "With a U, an order of the d orbitals can distort a crystal far more than it really does."], "caution": "The crystal's structure or ground state is in some doubt; see the notes after the results.", "structure": {"cell": {"a": 5.558, "b": 5.501, "c": 9.679, "beta": 124.84}, "sites": [["La", "4e", 0.2464, 0.0289, 0.7505], ["V", "2a", 0, 0, 0], ["V", "2d", 0.5, 0, 0.5], ["O", "4e", 0.1757, 0.2186, 0.4593], ["O", "4e", 0.2363, 0.7179, 0.4581], ["O", "4e", 0.3293, 0.0133, 0.2534]], "relaxed_in": "r²SCAN+U (U = 1 eV on V)", "starting_structure": "a measured one from the Crystallography Open Database"}, "ground_state": {"method": "r²SCAN+U", "program": "dft", "energy_above_hull_meV_per_atom": 0, "magnetic_order": "antiferromagnetic"}, "notes_on_the_results": {"notes": ["No barrier is given for La by vacancies, since in the saddle's supercell, atoms over 4.5 Å from the vacancy ended with their orbitals filled otherwise than in the perfect crystal. The search ran in the learned potential PET-OMat, in a supercell of 80 atoms that repeats every 11.0 Å, with the crystal's lattice held. The vacancy is made by removing La³⁺, against a uniform background charge. A real vacancy may take a lower charge than that. The lattice is r²SCAN+U's, and HSE06's own could give another barrier. r²SCAN+U by the DFT code ran first, and put the saddle that seems to limit the path at 3.08 eV, with no correction for the cell's size. That isn't HSE06's value. Energies are counted from the vacancy's lowest form, and the potential's values, with the same correction for the cell's size, are in brackets. Those values and all of the potential's other figures below come from structures that the potential relaxed and DFT didn't. The hop calculated in HSE06 is one of 3.94 Å along ⟨110⟩, with its saddle at 2.89 eV (3.01). The potential's own energies, on structures that it relaxed and DFT didn't, give 3.01 eV. Taken as they stand, DFT's give a path along b at 2.89 eV, which includes −0.18 eV for the cell's size, from structures that the potential relaxed and DFT didn't. That figure fails a check, so it may be far off, and doesn't count as a value. In the supercell the potential has 3.19 eV for the saddle that limits its own easiest path, and on the same structures, with no atom moved, a second potential, MACE-MPA-0, has 3.04 eV.", "The remaining notes are on the crystal's structure and ground state.", "The crystal's structure is within 0.1 Å of space group Pnma.", "The crystal's relaxation began in space group Pnma with 20 atoms in the primitive cell, and didn't keep that symmetry.", "The lowest calculated mixture of competing phases rests on the fitted energy of V, with which that metal's compounds are usually off by 0.1 eV for each of its atoms, and seldom by over 0.3. Alloys and other metal-rich compounds of V are left out in r²SCAN+U, and one of them might lower the mixture."]}, "run_times": {"this_calculation": ["HSE06 single point, 6 runs (spin-polarised): from 58 s (20 atoms, 24 k-points) to 5.0 min (79 atoms, 1 k-point, charged cell) on 16 vCPUs, summing to 20 min.", "r²SCAN+U single point, 12 runs (spin-polarised): from 19 s (20 atoms, 24 k-points) to 2.7 min (79 atoms, 1 k-point, charged cell) on 4 vCPUs (AMD EPYC), summing to 22 min.", "The learned potential PET-OMat, relaxations and nudged elastic bands for a vacancy's hops, then single points of the smaller cell in MACE-MPA-0 (79 atoms, at least 4 paths, minima and saddles relaxed again with 319 atoms): 4.0 min on 16 vCPUs (AMD EPYC).", "The learned potential PET-OMat, finite-difference Hessian to precondition DFT's steps, 2 runs (79 atoms): 54 s each on 4 vCPUs (AMD EPYC).", "Together these used 8.1 vCPU-hours."]}}